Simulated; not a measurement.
{"property": "formation energy and charge levels of a defect in a 2D semiconductor or insulator", "host": "monolayer MoSSe (Janus 2H)", "formula": "MoSSe", "defect": "Ge on a site of Se", "symbol": "Ge_Se", "series": ["Atoms on a site of Se, in monolayer MoSSe, with what is put in changing", "Monolayers with Ge on the site of an anion, with the host changing"], "method": "Plane-wave PAW DFT in our DFT code, on a free-standing monolayer that repeats only in its plane, with no symmetry and no vibrations. r²SCAN+rVV10 made 86 rough relaxations in a cell of 48 sites at one k-point, from different sites, remade bonds, random moves and net spins, and from the lowest neutral shapes among 120 relaxations in a learned potential. The search had no starts from the learned potential PET-MAD. In 3,051 other cases its starts gave a neutral form over 0.1 eV (4% of a typical gap) below the other first starts' in 1.0%, and such a form of another defect in 2.4%. That test covered only neutral states. r²SCAN+rVV10 relaxed the lowest few at each charge in the main cell of 108 sites at Γ, and HSE06, which has no dispersion here, relaxed the lowest few of those, and each charge's shape at the next. r²SCAN+rVV10 also tried HSE06's lowest. rev-vdW-DF2 relaxed only r²SCAN+rVV10's lowest, or failing that HSE06's. Each of these three functionals has its own lattice, which is held. Forces were brought under 0.025 eV/Å. The charges from −2 to +2 were tried. The screened hybrid is a single point on HSE06's structure. It is r²SCAN with a share of exact exchange that follows the sheet's calculated screening, from 6% at short range to 100% at long range. Spin–orbit coupling is only in the values that name it, which are single points with any moment along the normal. Each listed charge's lowest state in the main cell was tested by our DFT code's search for lower electronic states. A charged cell is corrected to a lone defect by our own form of the dielectric-slab correction (after Komsa and others, Phys. Rev. X 4, 031044), with r²SCAN+rVV10's static polarisabilities and the far atoms' potentials.", "lab_check_and_known_error": "This kind missed its lab check for levels, sites and ionisation energies, and passed it for the type of doping. The levels were measured by tunnelling in Mo and W dichalcogenides on substrates, while these sheets are free, and are themselves uncertain by 0.1 to 0.35 eV. With spin–orbit shifts added, HSE06's one-electron levels missed 21 measured depths by 0.30 eV on average (14% of the gap, against a mark of 10%), mostly by being shallower, and ordered 87% of clearly different pairs rightly. Its charge transition levels missed 12 by 0.29 eV (15%), the screened hybrid's by 0.27 (14%), and both ordered only 55% rightly. HSE06 had the measured type of doping in 24 of 26 cases, and the site, shape or spin in 10 of 14, some of them measured on thicker crystals, and two hosts' ionisation energies missed by 3% on average. Before doubtful measurements were set aside those were 25 of 29, 10 of 15 and, for three hosts, 6%. No formation energy was checked against a measurement. In r²SCAN+rVV10, and mostly in Mo and W dichalcogenides, a cell about twice as large moved formation energies and levels by 0.02 eV on average (under 1% of the mean energy or gap), though a shallow carrier's can move by 0.2. In that functional VASP repeated 49 formation energies to 0.02 eV on average (0.7% of their mean size), and 99 levels to under 0.01 eV (0.3% of the gap). In 59 cases from across this kind, a search with three times the starts found an HSE06 state that was over 0.1 eV lower (4% of a typical gap) at 10 of 195 charges, by up to 0.85 eV, though at none in a Mo or W dichalcogenide.", "definitions": "A defect counts as named while its guests stay near their sites and no other atom leaves its own by most of a bond. Other defects of the same atoms, such as swaps, weren't searched in full. Charge transition levels are thermodynamic, between the lowest shapes and spins found at each charge, and include the weakly screened energy of charging a sheet in vacuum. Of the band gaps, only the screened hybrid's and G₀W₀'s have that energy too, so a level just beyond another method's edge (a negative depth) can be inside a free sheet's gap. The screened hybrid's depths can be a few tenths of an eV too large, as its gap is mostly wider than G₀W₀'s and lacks spin–orbit coupling. A substrate or a dielectric would narrow the gap, and make donors and acceptors shallower. A carrier spreads over the cell if its mean weight on the outer half of the atoms is over 60% of that on all. A charge that is only such a carrier isn't counted, and a method that doesn't hold a charge has no value for its levels. A defect that is positive at mid-gap acts as a donor, and one that is negative as an acceptor, while a neutral one may still be a deep trap. There two charges are given where a level lies within 0.1 eV, and a neutral defect's spread carrier counts as given up. The screening length is 2π times the in-plane polarisability. One-electron levels are Kohn–Sham eigenvalues above that method's valence band, aligned by the far atoms with no charge correction. They're among the ten bands on either side of the last filled one, less those that spread over the cell. Without spin or spin–orbit coupling each holds two electrons. HSE06's solid reservoirs have r²SCAN+rVV10's cells, which are scaled to its own minimum unless they hold layers, chains or molecules. In a limit that is rich in one of the host's elements, the monolayer sets the other's, and no further compound is considered. A method in which the monolayer is unstable against its elements has no such limits. Heights count from the bent sheet, and nearest atoms are in Å from the defect's middle, with z along the normal. Moments are Hirshfeld's. A small v is a vacancy.", "notes": ["In r²SCAN+rVV10 the level to the charge +2 lies well inside the valence band, and isn't listed.", "In HSE06 the charge +1 is stable over less than 0.15 eV, which is within the method's error."], "host_values": {"vacuum": "Energies count from the mean of the two faces' vacuum levels. In HSE06 that of the S face, at positive z, lies 0.78 eV above the Se face's.", "lattice_constants_Å": {"HSE06": [3.215], "r²SCAN+rVV10": [3.237], "rev-vdW-DF2": [3.236]}, "bonds_in_HSE06_Å": {"Mo–S": [2.4], "Mo–Se": [2.5]}, "band_gap_eV": {"HSE06": 2.1, "screened hybrid": 2.59, "r²SCAN+rVV10": 1.67, "rev-vdW-DF2": 1.61, "r²SCAN+rVV10 with spin–orbit coupling": 1.6, "G₀W₀ from r²SCAN, on HSE06's structure": 2.33}, "valence_band_from_the_vacuum_eV": {"HSE06": -6.07, "screened hybrid": -6.33, "r²SCAN+rVV10": -5.88, "rev-vdW-DF2": -5.86, "r²SCAN+rVV10 with spin–orbit coupling": -5.82}, "static_screening_length_in_r²SCAN+rVV10_Å": 46.3, "formation_energy_eV_per_formula_unit": {"HSE06": -2.58, "r²SCAN+rVV10": -2.38, "rev-vdW-DF2": -2.23}}, "formation_energy_when_neutral_eV": {"from diamond-structure Ge and solid Se (P3_121)": {"HSE06": 3.0, "r²SCAN+rVV10": 3.03, "rev-vdW-DF2": 2.72}}, "charge_with_the_Fermi_level_at_mid_gap": {"HSE06": "0 or -1", "screened hybrid": "0", "r²SCAN+rVV10": "0 or -1", "rev-vdW-DF2": "0"}, "charges_stable_within_the_gap": {"HSE06": [1, 0, -1], "screened hybrid": [1, 0, -1, -2]}, "charge_transition_levels": [{"transition": "(+1/0)", "from_the_vacuum_eV": {"HSE06": -5.99, "screened hybrid": -6.0, "r²SCAN+rVV10": -6.0, "rev-vdW-DF2": -5.89, "r²SCAN+rVV10 with spin–orbit coupling": -5.99}, "above_the_valence_band_eV": {"HSE06": 0.08, "screened hybrid": 0.34, "r²SCAN+rVV10": -0.12, "rev-vdW-DF2": -0.03, "r²SCAN+rVV10 with spin–orbit coupling": -0.17}, "below_the_conduction_band_eV": {"HSE06": 2.03, "screened hybrid": 2.25, "r²SCAN+rVV10": 1.79, "rev-vdW-DF2": 1.65, "r²SCAN+rVV10 with spin–orbit coupling": 1.77}}, {"transition": "(0/-1)", "from_the_vacuum_eV": {"HSE06": -4.92, "screened hybrid": -4.91, "r²SCAN+rVV10": -5.0, "rev-vdW-DF2": -4.89, "r²SCAN+rVV10 with spin–orbit coupling": -4.99}, "above_the_valence_band_eV": {"HSE06": 1.14, "screened hybrid": 1.43, "r²SCAN+rVV10": 0.88, "rev-vdW-DF2": 0.97, "r²SCAN+rVV10 with spin–orbit coupling": 0.82}, "below_the_conduction_band_eV": {"HSE06": 0.96, "screened hybrid": 1.17, "r²SCAN+rVV10": 0.79, "rev-vdW-DF2": 0.64, "r²SCAN+rVV10 with spin–orbit coupling": 0.77}}, {"transition": "(-1/-2)", "from_the_vacuum_eV": {"HSE06": -3.95, "screened hybrid": -3.96, "r²SCAN+rVV10": -3.97, "rev-vdW-DF2": -4.12, "r²SCAN+rVV10 with spin–orbit coupling": -3.97}, "above_the_valence_band_eV": {"HSE06": 2.12, "screened hybrid": 2.38, "r²SCAN+rVV10": 1.91, "rev-vdW-DF2": 1.74, "r²SCAN+rVV10 with spin–orbit coupling": 1.84}, "below_the_conduction_band_eV": {"HSE06": -0.01, "screened hybrid": 0.22, "r²SCAN+rVV10": -0.24, "rev-vdW-DF2": -0.12, "r²SCAN+rVV10 with spin–orbit coupling": -0.25}}], "agreement_of_the_methods": "HSE06, r²SCAN+rVV10 and rev-vdW-DF2 agree on the sign of the formation energy from the elements, and span 0.31 eV, or 10% of the largest. HSE06, screened hybrid, r²SCAN+rVV10 and rev-vdW-DF2 agree on its charge at mid-gap, though a level lies close to there. From the vacuum, the 4 functionals' (+1/0) levels span 0.11 eV, or 5% of HSE06's gap. From the vacuum, the 4 functionals' (0/-1) levels span 0.11 eV, or 5% of HSE06's gap. From the vacuum, the 4 functionals' (-1/-2) levels span 0.17 eV, or 8% of HSE06's gap.", "states": [{"charge": 1, "method": "HSE06", "net_spin_μB": 1, "structure": "One Ge lies 0.47 Å outwards and 0.11 Å sideways from a site of Se, with 3 Mo at 2.82, 2.84 and 2.87 Å.", "largest_moments_μB": ["Mo 0.44", "Mo 0.28", "Ge 0.14", "Mo -0.10"], "Bader_charges_e": ["Ge +0.28"], "one_electron_levels_in_the_gap_eV": {"HSE06": ["0.78: up, empty, 55% on Mo, 17% on Ge, 14% on S, 14% on Se", "0.86: down, empty, 55% on Mo, 18% on Ge, 14% on S, 13% on Se", "0.91: down, empty, 55% on Mo, 18% on Ge, 14% on S, 14% on Se"], "r²SCAN+rVV10 with spin–orbit coupling": ["0.30: empty", "0.37: empty", "0.42: empty"]}, "charge_correction_eV": 0.73, "nearest_atoms": ["Ge 0.00 0.00 -2.00", "Mo 1.61 0.90 0.20", "Mo 0.15 -1.74 0.21", "Mo -1.47 0.99 0.22", "Se -1.45 -2.64 -1.54", "Se -3.04 0.07 -1.54", "Se 1.63 2.74 -1.54", "Se 3.21 0.02 -1.54", "Se 1.69 -2.68 -1.54", "Se -1.49 2.79 -1.54", "S 0.08 0.05 1.78"]}, {"charge": 0, "method": "HSE06", "net_spin_μB": 2, "structure": "One Ge lies 0.37 Å outwards from a site of Se, with 3 Mo at 2.78 Å.", "largest_moments_μB": ["Mo 0.45", "Mo 0.44", "Mo 0.44", "Ge 0.28"], "Bader_charges_e": ["Ge +0.17"], "one_electron_levels_in_the_gap_eV": {"HSE06": ["0.08 (×2): up, filled, 62% on Mo, 15% on S, 13% on Se, 9% on Ge", "1.17 (×2): down, empty, 55% on Mo, 19% on Ge, 13% on S, 13% on Se"], "r²SCAN+rVV10 with spin–orbit coupling": ["0.05 (×2): filled", "0.67 (×2): empty"]}, "nearest_atoms": ["Ge 0.00 0.00 -1.91", "Mo 0.00 -1.81 0.19", "Mo -1.57 0.91 0.19", "Mo 1.57 0.91 0.19", "Se -1.57 2.72 -1.55", "Se 1.57 -2.72 -1.55", "Se 3.15 0.00 -1.55", "Se 1.57 2.72 -1.55", "Se -3.14 0.00 -1.55", "Se -1.57 -2.72 -1.55", "S 0.00 0.00 1.73"], "next_states_found": [{"higher_by_eV": {"HSE06": 0.11}, "net_spin_μB": 0, "structure": "One Ge lies 0.36 Å outwards and 0.09 Å sideways from a site of Se, with 3 Mo at 2.70 and 2.80 (×2) Å. Its moments are opposed (a broken-symmetry state), so this isn't a true gap between multiplets."}, {"higher_by_eV": {"HSE06": 0.16}, "net_spin_μB": 0, "structure": "One Ge lies 0.37 Å outwards and 0.13 Å sideways from a site of Se, with 3 Mo at 2.71 and 2.80 (×2) Å."}]}, {"charge": -1, "method": "HSE06", "net_spin_μB": 1, "structure": "One Ge lies 0.07 Å inwards from a site of Se, with 3 Mo at 2.51 Å.", "largest_moments_μB": ["Ge 0.55", "Mo 0.09", "Mo 0.09", "Mo 0.09"], "Bader_charges_e": ["Ge +0.03"], "one_electron_levels_in_the_gap_eV": {"HSE06": ["0.07: up, filled, 55% on Mo, 21% on S, 13% on Ge, 10% on Se", "0.16 (×2): up, filled, 69% on Mo, 13% on S, 12% on Se, 6% on Ge", "0.03: down, filled, 56% on Mo, 35% on S, 8% on Se", "0.24 (×2): down, filled, 63% on Mo, 14% on S, 12% on Se, 11% on Ge", "1.53: down, empty, 45% on Ge, 33% on Mo, 15% on Se, 7% on S"], "r²SCAN+rVV10 with spin–orbit coupling": ["0.03: filled", "0.07 (×2): filled", "0.18 (×2): filled", "0.25: filled", "1.08: empty"]}, "charge_correction_eV": 0.73, "nearest_atoms": ["Ge 0.00 0.00 -1.50", "Mo 0.00 -1.90 0.14", "Mo -1.65 0.95 0.14", "Mo 1.65 0.95 0.14", "S 0.00 0.00 1.60", "Se -1.60 2.77 -1.58", "Se 1.60 -2.77 -1.58", "Se 3.20 0.00 -1.58", "Se 1.60 2.77 -1.58", "Se -3.20 0.00 -1.58", "Se -1.60 -2.77 -1.58"], "next_states_found": [{"higher_by_eV": {"HSE06": 0.05}, "net_spin_μB": 1, "structure": "One Ge lies 0.26 Å outwards and 0.07 Å sideways from a site of Se, with 3 Mo at 2.69 (×2) and 2.74 Å."}]}, {"charge": -2, "method": "HSE06", "net_spin_μB": 0, "structure": "One Ge lies 0.16 Å outwards from a site of Se, with 3 Mo at 2.64 Å.", "Bader_charges_e": ["Ge -0.04"], "one_electron_levels_in_the_gap_eV": {"HSE06": ["0.15: filled, 55% on Mo, 36% on S, 7% on Se", "0.58: filled, 49% on Ge, 33% on Mo, 12% on Se, 6% on S", "0.68 (×2): filled, 58% on Mo, 16% on Ge, 14% on S, 12% on Se"], "r²SCAN+rVV10 with spin–orbit coupling": ["0.14 (×2): filled", "0.54 (×2): filled", "0.64 (×4): filled"]}, "charge_correction_eV": 3.03, "nearest_atoms": ["Ge 0.00 0.00 -1.73", "Mo 0.00 -1.85 0.16", "Mo 1.60 0.93 0.16", "Mo -1.60 0.93 0.16", "Se 1.58 -2.74 -1.56", "Se -3.16 0.00 -1.56", "Se -1.58 2.74 -1.56", "Se 3.16 0.00 -1.56", "Se 1.58 2.74 -1.56", "Se -1.58 -2.74 -1.56", "S 0.00 0.00 1.66"]}], "lowest_neutral_shapes_of_the_search": [{"method": "r²SCAN+rVV10, roughly, in the small cell", "above_the_lowest_eV": 0.0, "net_spin_μB": 2, "structure": "One Ge lies 0.36 Å outwards from a site of Se, with 3 Mo at 2.77 Å."}, {"method": "r²SCAN+rVV10, roughly, in the small cell", "above_the_lowest_eV": 0.2, "net_spin_μB": 2, "structure": "One Ge lies 0.07 Å sideways from a site of Se, with 3 Mo at 2.52, 2.54 and 2.60 Å."}, {"method": "r²SCAN+rVV10, roughly, in the small cell", "above_the_lowest_eV": 0.21, "net_spin_μB": 0, "structure": "One Ge lies 0.43 Å inwards from a site of Se, with 3 Mo at 2.42 Å and 1 S at 2.63 Å."}], "run_times": ["r²SCAN+rVV10 single point in our DFT code (48 atoms): 18 s on 4 vCPUs (AMD EPYC).", "r²SCAN+rVV10 rough relaxations of the search, up to eight in turn, in our DFT code, 19 runs (48 atoms): 47 to 1,375 s each on 4 vCPUs (AMD EPYC 9755).", "relaxations with a learned potential, and not DFT (48 atoms): 8 s on one shared H100.", "r²SCAN+rVV10 single point in our DFT code, 6 runs (108 atoms): 32 to 167 s each on 16 vCPUs (AMD EPYC, AMD EPYC 9755, Intel Xeon 6975P-C).", "r²SCAN+rVV10 relaxation in our DFT code, 12 runs (108 atoms): 95 to 270 s each on 16 vCPUs (AMD EPYC 9755).", "HSE06 single point in our DFT code (108 atoms): 18 s on one H200.", "HSE06 relaxation in our DFT code, 9 runs (108 atoms): 12 to 54 s each on one H100.", "HSE06 search for a lower electronic state in our DFT code, 5 runs (108 atoms): 34 to 54 s each on one H100.", "r²SCAN+rVV10 search for a lower electronic state in our DFT code, 6 runs (108 atoms): 429 to 1,072 s each on 16 vCPUs (AMD EPYC 9755).", "screened hybrid single point in our DFT code (108 atoms): 24 s on one H200.", "screened hybrid single point with a search for a lower electronic state in our DFT code, 4 runs (108 atoms): 44 to 93 s each on one H100.", "rev-vdW-DF2 single point in our DFT code (108 atoms): 30 s on 16 vCPUs (AMD EPYC).", "rev-vdW-DF2 relaxation with a search for a lower electronic state in our DFT code, 4 runs (108 atoms): 97 to 531 s each on 16 vCPUs (AMD EPYC 9755).", "r²SCAN+rVV10 spin–orbit single point in our DFT code (108 atoms): 14 s on one H200.", "r²SCAN+rVV10 spin–orbit single point with a search for a lower electronic state in our DFT code, 4 runs (108 atoms): 20 to 38 s each on one H100."]}